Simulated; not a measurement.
{"material": "amorphous Sn₈₀In₁₂Si₈ oxide", "nominal_atomic_percent": {"In": 4.08, "O": 65.99, "Si": 2.72, "Sn": 27.21}, "how_its_cells_were_made": "The learned potential PET-MAD-S 1.6 cooled 6 melts of about 100 atoms (starting temperature 3400 to 3900 K) at 74 to 86 K/ps, with its pressure corrected to DFT's, to 45% of their starting temperature, and then to 300 K in a few ps. VASP, in r²SCAN+rVV10 without spin, then relaxed each glass's atoms and volume at 0 K. Springs kept the hot anions from pairing. So fast a quench leaves more disorder than a real glass has, and the composition may really crystallise or unmix.", "cell": "Number 1 of 6. One cell's values scatter about the glass's.", "atoms_in_the_cell": {"In": 4, "O": 66, "Si": 3, "Sn": 27}, "structure": {"method": "A learned potential's quench, last relaxed in r²SCAN+rVV10 by our DFT code.", "cubic_cell_side_angstrom": 10.92, "positions_angstrom": {"In": [[0.98, 0.46, 7.81], [6.6, 2.74, 6.95], [2.14, 1.9, 1.78], [1.56, 8.66, 10.22]], "O": [[3.12, 9.91, 9.19], [9.94, 9.34, 3.19], [1.11, 6.55, 10.48], [3.61, 4.8, 9.15], [3.4, 0.43, 0.81], [7.03, 4.0, 8.63], [5.62, 6.83, 2.28], [2.11, 7.57, 8.42], [7.51, 0.77, 6.92], [0.45, 4.21, 8.7], [9.04, 8.14, 8.59], [1.97, 5.61, 6.68], [9.06, 8.58, 0.25], [1.45, 9.15, 4.5], [9.92, 2.2, 3.12], [0.2, 3.47, 5.47], [10.81, 8.38, 6.48], [3.72, 3.24, 2.05], [7.75, 4.48, 1.68], [9.75, 3.57, 0.2], [1.0, 4.16, 2.79], [6.37, 6.66, 4.91], [3.74, 9.32, 3.3], [2.63, 0.53, 6.55], [7.47, 2.3, 10.76], [3.46, 3.68, 4.86], [6.49, 10.15, 3.22], [3.38, 5.84, 1.12], [8.57, 3.26, 6.04], [5.8, 5.08, 10.68], [3.1, 8.68, 6.35], [10.38, 1.61, 8.54], [10.8, 0.36, 5.96], [4.8, 2.49, 10.53], [7.13, 6.64, 7.75], [3.04, 8.57, 0.84], [4.76, 6.86, 7.01], [10.24, 5.78, 1.46], [0.42, 1.46, 0.68], [2.09, 1.65, 9.28], [7.98, 9.13, 5.69], [5.76, 4.46, 3.83], [5.83, 0.27, 10.45], [5.77, 9.16, 0.95], [0.01, 9.75, 9.37], [0.45, 9.37, 1.11], [9.62, 5.9, 7.4], [8.78, 0.35, 4.46], [0.23, 6.1, 4.84], [8.22, 7.53, 2.52], [4.78, 7.26, 9.64], [5.91, 9.13, 8.06], [6.13, 1.89, 4.96], [5.17, 1.19, 8.13], [8.52, 5.97, 9.92], [2.97, 6.33, 4.47], [8.35, 10.48, 9.51], [1.13, 7.24, 2.47], [8.82, 5.03, 3.91], [1.25, 0.3, 2.9], [5.33, 9.79, 5.61], [8.51, 0.1, 1.41], [5.3, 4.38, 6.79], [5.84, 1.52, 1.9], [3.88, 0.88, 3.68], [1.88, 3.77, 0.24]], "Si": [[6.11, 1.69, 0.3], [9.39, 9.29, 9.66], [8.62, 6.6, 8.46]], "Sn": [[10.15, 7.74, 1.84], [6.9, 0.01, 5.06], [1.71, 4.64, 4.7], [9.7, 4.95, 5.74], [10.34, 0.32, 2.01], [3.96, 4.18, 0.19], [7.82, 4.23, 10.53], [3.31, 10.3, 5.15], [4.65, 5.49, 5.27], [1.77, 5.59, 8.71], [1.91, 9.14, 2.52], [9.8, 1.91, 5.21], [5.52, 5.46, 8.56], [9.98, 9.59, 5.2], [4.67, 7.4, 0.72], [7.6, 9.31, 1.75], [7.09, 5.84, 3.08], [1.38, 5.55, 1.28], [6.43, 8.05, 6.35], [1.55, 7.47, 5.8], [3.94, 8.41, 8.16], [4.83, 2.68, 3.64], [6.71, 10.89, 8.58], [4.78, 10.62, 2.14], [3.82, 0.83, 9.65], [0.31, 2.68, 9.94], [9.68, 3.99, 2.23]]}}, "density": {"method": "The volume that VASP's r²SCAN+rVV10 gave after the learned potential's quench.", "known_error": "It was 4% from the measured density (root mean square) in 45 oxide glasses and dense films.", "g_per_cm3": 6.13}, "thermal_conductivity": {"method": "Calculated by the harmonic theory of Allen and Feldman, in r²SCAN+rVV10 without spin, by our plane-wave PAW DFT code. That relaxed the cell's atoms again at its volume, to 0.003 eV/Å, and found its force constants by perturbation theory, at 500 eV and Γ. They were interpolated to 4×4×4 wavevectors, with the long-ranged forces of the Born charges. A mode's diffusivity sums its couplings to the others by the heat flux, and we gave that sum's delta function a Gaussian's standard deviation of 1.1 meV, which is four spacings of the lower half of the modes. The modes have Bose–Einstein statistics, and the structure is frozen at every temperature. Anharmonicity, the long free paths of sound waves, any electrons' heat and a film's interfaces are left out.", "known_error": "It usually reads low, and it failed its check on films. For about 55 bulk oxide glasses at room temperature, it gave a median 0.8 of the measured value, and 0.65 to 1.1 for eight in ten. About a quarter of those were measured as diffusivities, which we multiplied by our own heat capacities. For 19 oxide and nitride films the median was 0.8 too, but that range was 0.5 to 1.6, and it predicted the changes between one laboratory's films no better than assuming none. In–Zn and In–Ga–Zn oxides read 0.45 to 0.75, and no oxide of Hf or Zr could be checked. Other temperatures are nearly unchecked, and the cold values can be much lower still, as Si₃N₄'s was at 100 K.", "at_300_k_w_per_m_k": 0.751, "along_x_y_and_z_at_300_k_w_per_m_k": [0.718, 0.781, 0.753], "by_temperature_w_per_m_k": {"100 K": 0.407, "150 K": 0.542, "200 K": 0.637, "250 K": 0.704, "300 K": 0.751, "400 K": 0.809, "500 K": 0.842, "600 K": 0.861}}, "dielectric_response": {"method": "Perturbation theory in r²SCAN+rVV10 by our DFT code, on a shifted 2×2×2 mesh, with the ions' part from the harmonic modes at Γ. One soft mode can dominate that part in a cell.", "known_error": "These weren't themselves checked against measurements. In 356 oxide cells both constants were a median 2% above those of a method in VASP, whose static constant erred by about 25% against measured oxides. That one was 1.6 to 1.8 times too high for five of nine films with much La or Zr, and only 0.4 to 0.6 of the four highest measured constants, those of Nb₂O₅, SrTa₂O₆, LaLuO₃ and a bismuth borate.", "electronic_dielectric_constant": 4.05, "static_dielectric_constant": 13.1, "mean_born_charges_e": {"In": 3.33, "O": -2.02, "Si": 3.47, "Sn": 4.06}}, "run_times": ["r²SCAN+rVV10 relaxation, perturbation theory with a field and Allen–Feldman sums in our DFT code (100 atoms): 908 s on 16 vCPUs (AMD EPYC)."]}